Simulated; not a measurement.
{"formula": "YNi4In", "space_group": "F-43m", "property": "surface energy and work function", "of": {"face": "(1 1 1)", "terminations": ["In, with Ni at 0.49 Å beneath it as cut", "3 Ni, with Y at 1.52 Å beneath it as cut"]}, "method": {"name": "r²SCAN on a slab", "program": "dft", "known_error": "In our r²SCAN tests, work functions were 0.2 eV too low on average and up to 0.7 (37 faces of 16 crystals), and five elements' mean surface energies within 21% of measurement; compounds' are untested."}, "notes": ["The slab has no spin, so any moment that Ni would take up at the face is left out.", "The surface stress is rough: in our test on one face of a metal, it went from 0.8 to 1.9 N/m with the mesh and the thickness.", "The cut breaks 28.4 Ni–In (2.89 Å), 14.2 Ni–Ni (2.45 Å), 14.2 Y–Ni (2.90 Å) and 4.7 Y–In (3.03 Å) bonds per nm², for the two new faces together.", "The slab's two sides differ, so its energy and stress are their means, and any pair of numbers is in the order of the terminations.", "The slab is bare and stoichiometric. A learned potential (PET-OMat) chose its cut and starting positions, from which r²SCAN relaxed it, with its middle held. A reconstruction may have been missed, and no other thickness was tried."], "values": {"mean_surface_energy_J_per_m2": 1.77, "work_function_eV": [4.46, 4.82], "mean_tensile_surface_stress_averaged_over_directions_N_per_m": 1.0, "outer_atoms_move_out_from_slab_middle_A": [{"In": 0.02}, {"Ni": -0.17}]}, "structure": {"cell": {"a": 6.989}, "sites": [["Y", "4a", 0, 0, 0], ["Ni", "16e", 0.6238, 0.6238, 0.6238], ["In", "4c", 0.25, 0.25, 0.25]], "relaxed_in": "r²SCAN", "starting_structure": "a calculated one from the Materials Cloud three-dimensional crystals database, as copied in the data set Massive Atomic Diversity", "slab": {"atoms": 24, "thickness_A": 16.1, "surface_cell": {"a": 4.94, "b": 4.94, "gamma": 120.0}}}, "ground_state": {"method": "r²SCAN", "program": "dft", "energy_above_hull_meV_per_atom": 0, "magnetic_order": "none"}, "notes_on_the_results": {"notes": ["Another cut of this face gives 1.76 J/m², as the mean of its two sides."]}, "run_times": {"this_property": ["The learned potential PET-OMat, first guess at the structure, which DFT may not use (6 atoms): 7 s on 4 vCPUs (AMD EPYC).", "The learned potential PET-OMat, screening and relaxations of candidate slabs, 3 runs (at most 112 atoms): from 64 s (1 face) to 2.6 min (7 faces) on 16 vCPUs, summing to 5.0 min.", "r²SCAN relaxation in a fixed cell, 6 runs (cell with vacuum): from 13 s (24 atoms, 64 k-points, 4 steps) to 3.3 min (48 atoms, 40 k-points, 4 steps) on 16 vCPUs, summing to 9.4 min.", "r²SCAN single point, 8 runs: from 21 s (12 atoms, 1,216 k-points) to 2.6 min (12 atoms, 1,309 k-points) on 16 vCPUs, summing to 8.9 min.", "r²SCAN single point, 3 runs (6 atoms): from 2.1 min (2,057 k-points) to 3.9 min (2,376 k-points) on 4 vCPUs (Intel Xeon), summing to 8.3 min.", "Together these used 6.8 vCPU-hours.", "These runs were for 6 cuts of its faces together."]}}